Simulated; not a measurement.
{"formula": "SrPbSiS4", "space_group": "P2_1/m", "property": "band gap under pressure", "method": {"name": "r²SCAN+rVV10, from cells of slightly less and more volume with the shape and atoms relaxed, at 0 K", "program": "dft", "known_error": "In our tests of r²SCAN on nine mostly stiff crystals without moments, the gap's dE/d ln V was on average 1.0 eV from the measured one and its dE/dP 7 meV per GPa, though a soft crystal's error per GPa can be many times that."}, "notes": ["The slopes leave out spin–orbit coupling, which can change them.", "The remaining notes are on the crystal's structure and ground state.", "The gap in r²SCAN+rVV10 is typically 20 to 30% too narrow, by our tests.", "With spin–orbit coupling a gap in r²SCAN+rVV10 is usually too narrow, so it needn't be nearer the real one than the gap without."], "caution": "Some of these results are doubtful; see the notes after them.", "values": {"gap_slope_with_pressure_meV_per_GPa": -48.1, "gap_slope_with_log_volume_eV": 1.86, "least_direct_gap_slope_with_log_volume_eV": 0.66, "hydrostatic_bulk_modulus_GPa": 38.7}, "structure": {"cell": {"a": 6.56, "b": 6.599, "c": 8.217, "beta": 108.64}, "sites": [["Sr", "2e", 0.2201, 0.25, 0.4287], ["Pb", "2e", 0.2752, 0.25, 0.9567], ["Si", "2e", 0.716, 0.25, 0.7953], ["S", "2e", 0.8937, 0.25, 0.0621], ["S", "2e", 0.9172, 0.25, 0.6365], ["S", "4f", 0.4932, 0.4984, 0.266]], "relaxed_in": "r²SCAN+rVV10", "starting_structure": "a calculated one, made by putting other elements into a structure from the Materials Project or the Crystallography Open Database and relaxing it with the learned potential PET-OMat"}, "ground_state": {"method": "r²SCAN+rVV10", "program": "dft", "energy_above_hull_meV_per_atom": 4, "band_gap_eV": 2.88, "band_gap_with_spin_orbit_eV": 2.5, "magnetic_order": "none"}, "notes_on_the_results": {"notes": ["With 2% less and more volume (steps of 0.02 in ln V), and the shape and atoms relaxed, the pressure changes by +0.82 and −0.73 GPa, which is a bulk modulus of 38.7 GPa. Each 1% of volume changes a by 0.43%, b by 0.37% and c by 0.18%, and the angles too.", "The r²SCAN+rVV10 gap changes by −36 meV when squeezed and by +39 meV when stretched, so dE/d ln V is 1.86 eV and dE/dP is −48.1 meV per GPa.", "The least direct gap changes by −14 meV when squeezed and by +13 meV when stretched, so its dE/d ln V is 0.66 eV and its dE/dP is −17.0 meV per GPa.", "Its elastic constants didn't settle whether the structure is mechanically stable, and these results are for it with its symmetry kept.", "A slope of under 1 eV in the volume is within the method's error, so even its sign is unsure."]}, "run_times": {"this_property": ["r²SCAN+rVV10 relaxation in a fixed cell, 7 runs (14 atoms, 120 k-points): from 13 s (5 steps) to 32 s (7 steps) on 16 vCPUs, summing to 2.4 min.", "r²SCAN+rVV10 single point with band energies, 3 runs (14 atoms, bands at 51 k-points): from 10 s (24 k-points) to 13 s (30 k-points) on 16 vCPUs (Intel Xeon), summing to 34 s.", "Together these used 47 vCPU-minutes."]}}